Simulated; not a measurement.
{"formula": "Fe2BP3O12", "space_group": "P6_3/m", "property": "relaxed structure and ground state", "method": {"name": "BLYP", "program": "dft", "in_general": "The crystal is relaxed with density functional theory in a plane-wave PAW code, using BLYP, a GGA functional, with spin. DFT starts from a learned potential's guess (PET-MAD or PET-OMat) where that lies near the starting structure, and from the starting structure too where the guess goes far. A few collinear magnetic orders are tried wherever a moment survives, and the relaxation keeps the starting symmetry unless such an order lowers it. All this is at 0 K, for perfectly ordered crystals, without zero-point energy, spin–orbit coupling, a Hubbard U or long-range dispersion forces."}, "structure": {"cell": {"a": 8.246, "c": 7.6}, "sites": [["Fe", "4f", "1/3", "2/3", 0.044], ["B", "2a", 0, 0, 0.25], ["P", "6h", 0.3607, 0.0438, 0.25], ["O", "6h", 0.048, 0.1849, 0.25], ["O", "6h", 0.1286, 0.5168, 0.25], ["O", "12i", 0.1609, 0.723, 0.582]], "relaxed_in": "BLYP", "starting_structure": "a measured one from the Crystallography Open Database", "before_relaxation": {"space_group": "P6_3/m", "cell": {"a": 8.031, "c": 7.409}, "sites": [["Fe", "4f", "1/3", "2/3", 0.0481], ["B", "2a", 0, 0, 0.25], ["P", "6h", 0.3604, 0.045, 0.25], ["O", "6h", 0.0571, 0.1904, 0.25], ["O", "6h", 0.1263, 0.5214, 0.25], ["O", "12i", 0.1624, 0.7282, 0.5797]]}}, "values": {"volume_Å3_per_atom": 12.43, "density_g_per_cm3": 3.02, "formation_energy_eV_per_atom": -2.0, "band_gap_eV": 1.27, "least_direct_gap_eV": 1.3, "magnetic_order": "antiferromagnetic", "net_spin_moment_μB_per_formula_unit": 0.0, "largest_atomic_spin_moment_μB": 3.77}, "measured": ["Measured at an unlisted temperature: a = 8.031 Å and c = 7.409 Å (Zhang et al., Journal of Solid State Chemistry, 2010; COD 1563586). The relaxed volume is 8.1% larger. In the measured cell, the relaxed fractional coordinates put every atom within 0.07 Å of its measured place."], "notes_on_the_results": {"notes": ["Relaxed Fe₂BP₃O₁₂: space group P6_3/m, 36 atoms in the primitive cell, 12.43 Å³ per atom, 3.02 g/cm³", "Neighbours: Fe has 6 O (3 at 1.95 and 3 at 2.18 Å) [FeO₆ octahedron, uneven bonds, angles 74 to 98°]. B has 3 O at 1.37 Å. P has 4 O (2 at 1.53, 1 at 1.55 and 1 at 1.61 Å). O1 has 1 B at 1.37 Å and 1 P at 1.61 Å (B–O–P 141°). O2 has 1 P at 1.55 Å and 2 Fe at 2.18 Å. O3 has 1 P at 1.53 Å and 1 Fe at 1.95 Å (P–O–Fe 144°). The shortest Fe–Fe distance is 3.13 Å.", "Formation energy: −2.000 eV per atom, from ferromagnetic bcc Fe (space group Im-3m), α-rhombohedral B (space group R-3m), black P (space group Cmce; measured enthalpies usually start from red P or else from white P, which lies higher) and O₂ molecules.", "Magnetism: antiferromagnetic, with no net moment. Spins are opposed in all of the Fe–Fe pairs at 3.13 Å and in all at 4.47 Å. The spins form alternating (111) layers, 1.8 Å apart. The moments within atomic spheres, whose radii are about 0.4 of each atom's shortest bond and so grow with it, are Fe ±3.77, O3 ±0.11 μB.", "This is the lowest state found from 12 collinear starts. On the structure relaxed from parallel spins, rougher runs with fewer k-points give the states these energies in meV per Fe, by the share of Fe–Fe pairs that are opposed: this order (all at 3.13 Å, all at 4.47 Å and none at 4.81 Å), −45; all at 3.13 Å, all at 4.47 Å and 1/3 at 4.81 Å, −38; all at 3.13 Å, all at 4.47 Å and 2/3 at 4.81 Å, −31; none at 3.13 Å, all at 4.47 Å and half at 4.81 Å, −29; parallel, 0. With each relaxed and with the full k-points, this state lies 46 meV per Fe below parallel spins. The list leaves out further states, from −27 up.", "Band gap (BLYP): 1.27 eV, indirect, from a point near k = (0.31, 0.34, 0.39) to Γ. The least direct gap is 1.30 eV, at A. Here k is in the reciprocal axes of the conventional cell."]}, "run_times": {"this_calculation": ["The learned potential PET-OMat, first guess at the structure, which DFT may not use (36 atoms): 12 s on 4 vCPUs (AMD EPYC).", "BLYP single point, 7 runs (36 atoms): from 16 s (36 k-points, light settings) to 46 s (36 k-points, spin-polarised, light settings) on 4 vCPUs (AMD EPYC), summing to 3.9 min.", "BLYP single point, 10 runs (spin-polarised): from 7 s (36 atoms, 4×4×4 k-mesh, light settings) to 47 s (72 atoms, 32 k-points, light settings) on 16 vCPUs (AMD EPYC), summing to 4.2 min.", "BLYP relaxation, 2 runs (36 atoms, spin-polarised): 12 s (3×3×3 k-mesh, 5 steps) and 92 s (4×4×4 k-mesh, 8 steps) on 16 vCPUs.", "BLYP single point with band energies, 3 runs (36 atoms, 5×5×5 k-mesh, spin-polarised): from 22 s (bands at 42 k-points) to 67 s (bands at 52 k-points) on 16 vCPUs, summing to 2.1 min.", "Together these used 2.4 vCPU-hours."]}}